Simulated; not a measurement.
{"formula": "AgHf(BO3)2", "space_group": "C2/c", "property": "electric field gradients and quadrupole couplings", "method": {"name": "r²SCAN", "program": "dft", "known_error": "In our tests on 74 crystals, none a known magnet or with a U, 83 quadrupole couplings lay typically 10% from the measured ones, but small ones can be far off, and in four salts with nearly degenerate d orbitals Fe's Mössbauer splittings were mostly 1.6 to 3 times too large."}, "notes": ["The gradients are for atoms at rest. Vzz is the tensor's principal value of largest size. A coupling is the size of eQVzz/h, for the isotope's tabulated quadrupole moment Q (Stone, IAEA, INDC(NDS)-0833, 2021). A site's number counts its element's sites in the structure's order.", "Spin–orbit coupling is left out, which can move the gradients at and beside Hf. In our tests it moved some heavy elements' by next to nothing, and Bi's in Bi₂Se₃ by over half.", "The gradients are those of the magnetic state, whose order, uneven filling of the orbitals or slight distortion can give a site a gradient or an asymmetry that the structure's symmetry forbids. Where it makes a site's atoms differ, the largest is given. An NQR line leaves out the hyperfine field of that order, which would split it.", "The remaining notes are on the crystal's structure and ground state.", "r²SCAN can choose the wrong magnetic order, or give one to a crystal that really has none."], "caution": "The crystal's structure or ground state is in some doubt; see the notes after the results.", "structure": {"cell": {"a": 7.279, "b": 9.804, "c": 6.509, "beta": 109.4}, "sites": [["Ag", "4e", 0, 0.0906, 0.25], ["Hf", "4e", 0, 0.5672, 0.25], ["B", "8f", 0.2429, 0.3395, 0.254], ["O", "8f", 0.0877, 0.3974, 0.0915], ["O", "8f", 0.1767, 0.0672, 0.5843], ["O", "8f", 0.2082, 0.2927, 0.7563]], "relaxed_in": "r²SCAN", "starting_structure": "a calculated one from the Alexandria database"}, "values": {"sites": {"Ag": {"Vzz_1e21_V_per_m2": 6.32, "asymmetry": 0.03}, "Hf": {"Vzz_1e21_V_per_m2": 26.1, "asymmetry": 0.16, "isotope": "177Hf", "quadrupole_coupling_size_MHz": 2124, "highest_NQR_line_MHz": 454}, "B": {"Vzz_1e21_V_per_m2": 2.65, "asymmetry": 0.19, "Vzz_axis": "at 89° to its shortest bond (to O)", "isotope": "11B", "quadrupole_coupling_size_MHz": 2.6, "highest_NQR_line_MHz": 1.31}, "O1": {"Vzz_1e21_V_per_m2": 5.09, "asymmetry": 0.77, "isotope": "17O", "quadrupole_coupling_size_MHz": 3.15, "highest_NQR_line_MHz": 0.866}, "O2": {"Vzz_1e21_V_per_m2": 5.29, "asymmetry": 0.51, "isotope": "17O", "quadrupole_coupling_size_MHz": 3.27, "highest_NQR_line_MHz": 0.938}, "O3": {"Vzz_1e21_V_per_m2": -8.47, "asymmetry": 0.43, "isotope": "17O", "quadrupole_coupling_size_MHz": 5.24, "highest_NQR_line_MHz": 1.52}}}, "ground_state": {"method": "r²SCAN", "program": "dft", "energy_above_hull_meV_per_atom": 95, "magnetic_order": "antiferromagnetic"}, "notes_on_the_results": {"notes": ["By Löwdin's projections, B's p orbital along the axis of Vzz holds 0.53 electrons, and the two across it 0.64 each on average. These counts move charge from anions to cations, so they compare only between sites with like neighbours, and to about 0.03 electron. In our tests an imbalance of under 0.2 electron followed the gradient poorly.", "The remaining notes are on the crystal's structure and ground state.", "Without a U, the gap in r²SCAN of a compound with moments on an open d shell can be several times too narrow."]}, "run_times": {"this_property": ["r²SCAN single point with electric field gradients (40 atoms, 90 k-points, spin-polarised): 50 s on 16 vCPUs (AMD EPYC).", "r²SCAN single point (40 atoms, 90 k-points, spin-polarised): 52 s on 16 vCPUs (AMD EPYC).", "Together these used 27 vCPU-minutes."]}}